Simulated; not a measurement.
{"formula": "YAsSe", "space_group": "Pnma", "property": "phonon spectrum", "method": {"name": "harmonic phonons by finite displacements in r²SCAN", "program": "The DFT code for the forces and phonopy 4.13 for the interpolation, with our own scripts for the force constants and sums", "known_error": "In our tests on crystals that r²SCAN makes metals without moments, the entropy at 298 K was typically 2% from the measured one and at worst 13% too low (13 crystals), the highest optical frequency at Γ, without any longitudinal shift, typically 4% and at worst 14% (14), and the zone's boundary wasn't tested."}, "notes": ["The force constants are from frozen waves at 10 distinct wavevectors, on a superlattice that is at least 11 Å across. The softest waves were calculated again with more k-points.", "The electrons are smeared by 0.15 eV, which weakens any anomaly that comes from the Fermi surface.", "The sums over the modes are given whether or not the crystal survives to each temperature, and leave out anharmonicity, thermal expansion and the electrons' part.", "The k-points can move a metal's low modes far: in our tests a denser mesh raised one by half in one metal, and made a large imaginary one real in another.", "An instability that the Fermi surface causes between the calculated wavevectors could be missed, as could a weak one to a uniform strain.", "The Debye temperature is that of a Debye spectrum with the same mean frequency, and can lie far from the usual one, which rests on the sound waves.", "The dispersion's lines are in the reciprocal axes of the conventional cell, and run from Γ up to the wave that doubles the primitive cell. A point with * is interpolated, which is least sure for the lowest branches, and can make a real mode imaginary.", "Wavevectors q are in the reciprocal axes of the conventional cell."], "caution": "Some of these results are doubtful; see the notes after them.", "structure": {"cell": {"a": 17.545, "b": 3.896, "c": 3.943}, "sites": [["Y", "4c", 0.1398, 0.25, 0.2339], ["As", "4c", 0.0019, 0.25, 0.711], ["Se", "4c", 0.3126, 0.25, 0.2363]], "relaxed_in": "r²SCAN", "starting_structure": "a calculated one from the Materials Project"}, "values": {"has_imaginary_modes": false, "highest_frequency_cm-1": 230, "optical_frequencies_at_gamma_cm-1": [46, 46, 49, 49, 78, 80, 81, 83, 84, 92, 94, 96, 114, 116, 132, 132, 148, 154, 158, 171, 173, 178, 178, 179, 180, 190, 191, 191, 193, 196, 197, 202, 204], "frequencies_at_zone_boundary_cm-1": {"q = (1/2, 0, 0)": [25, 25, 25, 25, 45, 45, 66, 66, 67, 67, 89, 89, 93, 93, 116, 116, 124, 124, 131, 131, 158, 158, 177, 177, 180, 180, 183, 183, 190, 190, 191, 191, 199, 199, 202, 202], "q = (1/2, 0, 1/2)": [93, 93, 101, 101, 109, 109, 115, 115, 126, 126, 130, 130, 132, 132, 135, 135, 154, 154, 154, 154, 154, 154, 163, 163, 188, 188, 191, 191, 199, 199, 204, 204, 210, 210, 230, 230], "q = (0, 0, 1/2)": [94, 94, 101, 101, 107, 107, 118, 118, 126, 126, 130, 130, 130, 130, 138, 138, 152, 152, 154, 154, 154, 154, 163, 163, 187, 187, 191, 191, 199, 199, 203, 203, 210, 210, 230, 230], "q = (0, 1/2, 0)": [99, 99, 100, 100, 116, 116, 120, 120, 129, 129, 131, 131, 140, 140, 140, 140, 154, 154, 154, 154, 163, 163, 166, 166, 188, 188, 193, 193, 199, 199, 200, 200, 204, 204, 207, 207], "q = (1/2, 1/2, 0)": [100, 100, 100, 100, 118, 118, 118, 118, 130, 130, 130, 130, 140, 140, 140, 140, 154, 154, 154, 154, 165, 165, 165, 165, 190, 190, 190, 190, 200, 200, 200, 200, 206, 206, 206, 206], "q = (0, 1/2, 1/2)": [104, 104, 105, 105, 111, 111, 114, 114, 114, 114, 119, 119, 128, 128, 131, 131, 138, 138, 141, 141, 151, 151, 151, 151, 169, 169, 170, 170, 186, 186, 189, 189, 201, 201, 202, 202], "q = (1/2, 1/2, 1/2)": [105, 105, 105, 105, 113, 113, 113, 113, 115, 115, 115, 115, 130, 130, 130, 130, 139, 139, 139, 139, 151, 151, 151, 151, 169, 169, 169, 169, 188, 188, 188, 188, 201, 201, 201, 201]}, "dispersion_cm-1": {"(ζ, 0, 0)": {"ζ = 0": [0, 0, 0, 46, 46, 49, 49, 78, 80, 81, 83, 84, 92, 94, 96, 114, 116, 132, 132, 148, 155, 158, 171, 173, 178, 179, 179, 180, 190, 191, 191, 193, 196, 197, 201, 204], "ζ = 1/4*": [12, 12, 23, 36, 36, 57, 58, 66, 73, 76, 85, 88, 91, 95, 109, 115, 116, 131, 132, 139, 157, 158, 175, 178, 179, 179, 180, 183, 188, 190, 191, 191, 193, 201, 201, 206], "ζ = 1/2": [25, 25, 25, 25, 45, 45, 66, 66, 67, 67, 89, 89, 93, 93, 116, 116, 124, 124, 131, 131, 158, 158, 177, 177, 180, 180, 183, 183, 190, 190, 191, 191, 199, 199, 202, 202]}, "(0, ζ, 0)": {"ζ = 0": [0, 0, 0, 46, 46, 49, 49, 78, 80, 81, 83, 84, 92, 94, 96, 114, 116, 132, 132, 148, 155, 158, 171, 173, 178, 179, 179, 180, 190, 191, 191, 193, 196, 197, 201, 204], "ζ = 1/4*": [59, 68, 75, 76, 80, 89, 94, 104, 104, 109, 113, 118, 122, 130, 133, 133, 142, 143, 146, 162, 163, 165, 171, 175, 175, 175, 176, 181, 185, 185, 196, 196, 199, 204, 205, 205], "ζ = 1/2": [99, 99, 100, 100, 116, 116, 120, 120, 129, 129, 131, 131, 140, 140, 140, 140, 154, 154, 154, 154, 163, 163, 166, 166, 188, 188, 193, 193, 199, 199, 200, 200, 204, 204, 207, 207]}, "(0, 0, ζ)": {"ζ = 0": [0, 0, 0, 46, 46, 49, 49, 78, 80, 81, 83, 84, 92, 94, 96, 114, 116, 132, 132, 148, 155, 158, 171, 173, 178, 179, 179, 180, 190, 191, 191, 193, 196, 197, 201, 204], "ζ = 1/4*": [53, 70, 73, 77, 82, 85, 96, 98, 100, 107, 108, 111, 125, 125, 134, 141, 142, 145, 149, 159, 162, 162, 166, 169, 172, 172, 177, 180, 181, 181, 197, 198, 202, 205, 217, 217], "ζ = 1/2": [94, 94, 101, 101, 107, 107, 118, 118, 126, 126, 130, 130, 130, 130, 138, 138, 152, 152, 154, 154, 154, 154, 163, 163, 187, 187, 191, 191, 199, 199, 203, 203, 210, 210, 230, 230]}}, "density_of_states": {"bin_width_cm-1": 20, "percent_of_modes": [0, 0, 1, 3, 10, 13, 17, 13, 14, 20, 7, 1]}, "mean_frequency_cm-1": 147, "mean_frequency_by_element_cm-1": {"Y": 144, "As": 143, "Se": 152}, "debye_temperature_of_the_mean_frequency_K": 281, "widest_gap_cm-1": 0, "zero_point_energy_meV_per_atom": 27.3, "vibrational_free_energy_meV_per_atom": {"50 K": 27, "100 K": 23, "200 K": 3, "298 K": -29, "600 K": -169, "1000 K": -414}, "vibrational_entropy_J_per_K_mol_atoms": {"50 K": 3.1, "100 K": 11.9, "200 K": 26.0, "298 K": 35.3, "600 K": 52.3, "1000 K": 65.0}, "isochoric_heat_capacity_J_per_K_mol_atoms": {"50 K": 7.7, "100 K": 17.3, "200 K": 22.6, "298 K": 23.9, "600 K": 24.7, "1000 K": 24.8}, "isochoric_specific_heat_at_298_K_J_per_g_K": 0.295, "mean_on_site_force_constant_N_per_m": {"Y": 118, "As": 98, "Se": 114}, "rms_displacement_along_one_axis_at_298_K_Å": {"Y": 0.078, "As": 0.084, "Se": 0.077}, "rms_displacement_along_one_axis_at_0_K_Å": {"Y": 0.038, "As": 0.042, "Se": 0.039}, "rms_displacement_by_axis_at_298_K_Å": {"Y": {"a": 0.084, "b": 0.074, "c": 0.076}, "As": {"a": 0.084, "b": 0.084, "c": 0.084}, "Se": {"a": 0.081, "b": 0.074, "c": 0.075}}}, "ground_state": {"method": "r²SCAN", "program": "dft", "energy_above_hull_meV_per_atom": 0, "magnetic_order": "none"}, "notes_on_the_results": {"notes": ["The zone's boundary is listed only where a wave doubles the cell. The softest mode there has 37% of its kinetic energy on Y, 33% on Se and 30% on As, and moves the atoms mostly along c.", "The spectrum has no gap wider than 6 cm⁻¹.", "It's calculated as a metal, without LO–TO splitting, so if the real crystal has a gap, the top of each band of modes may be too low.", "The remaining notes are on the crystal's structure and ground state.", "The ground state's bands, in r²SCAN, touch or overlap only slightly, and that functional can close a real gap."]}, "run_times": {"this_property": ["r²SCAN single point, 76 runs: from 19 s (12 atoms, 512 k-points) to 4.7 min (48 atoms, 128 k-points) on 16 vCPUs, summing to 2.3 h.", "phonopy, phonon spectrum and thermal properties from given force constants (12 atoms): 2 s on 4 vCPUs (AMD EPYC).", "phonopy, phonon density of states from given force constants (12 atoms): 2 s on 4 vCPUs (AMD EPYC).", "phonopy, phonon dispersion from given force constants (12 atoms): 2 s on 4 vCPUs (AMD EPYC).", "Together these used 38 vCPU-hours."]}}